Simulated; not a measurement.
{"formula": "Rb3HoTm2S6", "space_group": "C2/m", "property": "band gap", "method": {"name": "HSE06, without phonons or spin–orbit coupling", "program": "our DFT code", "known_error": "In our tests on six semiconductors with 4f electrons in the core, HSE06's gap was narrower than the measured one, mostly an edge of absorption, by 0.35 eV on average and by up to 0.6."}, "notes": ["HSE06's band edges were sought on its k-mesh, at points where the ground state's bands lie at or near their edges, and where its own levels pointed to a narrower gap. So a place that symmetry doesn't fix is usually taken from those bands, and is only rough.", "Real 4f levels can lie within the gap, and absorb light below it.", "Coordinates of k are in the reciprocal axes of the conventional cell.", "The remaining notes are on the crystal's structure and ground state.", "Ho and Tm are calculated as trivalent, with their 4f electrons held in the core, so those moments and levels are left out. Their PAW files are pslibrary's, regenerated with an added f projector that was set by agreement with VASP.", "Tm's empty 4f level may really lie below the conduction band, and narrow the gap."], "values": {"band_gap_eV": 3.23, "gap_type": "indirect", "valence_top_at": "Γ", "conduction_bottom_at": "zone-boundary point k = (0, 1, 0)", "least_direct_gap_eV": 3.68, "least_direct_gap_at": "near k = (0.5, 0.39, −0.5)"}, "structure": {"cell": {"a": 6.912, "b": 11.971, "c": 7.943, "beta": 106.87}, "sites": [["Rb", "2a", 0, 0, 0], ["Rb", "4g", 0, 0.3338, 0], ["Ho", "2d", 0, 0.5, 0.5], ["Tm", "4h", 0, 0.1667, 0.5], ["S", "4i", 0.2283, 0, 0.6916], ["S", "8j", 0.2318, 0.3322, 0.6918]], "relaxed_in": "r²SCAN+rVV10", "starting_structure": "a calculated one from the Alexandria database"}, "ground_state": {"method": "r²SCAN+rVV10", "program": "our DFT code", "energy_above_hull_meV_per_atom": 0, "band_gap_eV": 2.63, "magnetic_order_without_4f_moments": "none"}, "run_times": {"this_property": ["Our DFT code, HSE06 single point with band energies (12 atoms, 30 k-points, bands at 5 k-points): 3.6 min on 16 vCPUs (Intel Xeon)."]}}